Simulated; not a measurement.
{"formula": "C24H22CoN8O4S2", "space_group": "P-1", "property": "magnetic ground state among collinear orders", "method": {"name": "r²SCAN+rVV10", "program": "dft", "known_error": "On insulators without a U in our tests, it told rightly whether a magnet has a net moment or is an antiferromagnet in 124 of 135, missed measured ordered moments by 0.4 μB on average, and gave an order to 9 of 22 that really have none. Its competing phases and elements may have used any of our builds. Put on one zero, their energies agreed within 0.13 meV per atom in nine of ten, but about one magnetic run in fifty ended in another state."}, "notes": ["The moments are spins alone, and a site's is that within a sphere whose radius is about 0.4 of its atom's shortest bond.", "A label such as N1 counts that element's sites, in the structure's order.", "Without a U, the gap in r²SCAN+rVV10 of a compound with moments on an open d shell can be several times too narrow."], "caution": "Some of these results are doubtful; see the notes after them.", "values": {"magnetic_order": "ferromagnetic", "kind_of_order_is_decided_in_this_method": false, "net_moment_μB_per_formula_unit": 3.0, "magnetisation_T": 0.056, "site_moments_μB": {"Co": 2.59, "N1": 0.03}}, "structure": {"cell": {"a": 6.893, "b": 9.25, "c": 10.581, "alpha": 80.89, "beta": 76.13, "gamma": 71.66}, "sites": [["Co", "1a", 0, 0, 0], ["C", "2i", 0.0553, 0.9151, 0.7227], ["C", "2i", 0.1054, 0.7073, 0.8739], ["C", "2i", 0.1033, 0.824, 0.6212], ["C", "2i", 0.1588, 0.6067, 0.7794], ["C", "2i", 0.1577, 0.6651, 0.6493], ["C", "2i", 0.1684, 0.5945, 0.4326], ["C", "2i", 0.2592, 0.4695, 0.3428], ["C", "2i", 0.2622, 0.5132, 0.21], ["C", "2i", 0.2969, 0.1704, 0.7987], ["C", "2i", 0.3354, 0.3151, 0.3823], ["C", "2i", 0.3453, 0.4012, 0.1235], ["C", "2i", 0.4127, 0.2112, 0.288], ["O", "2i", 0.0575, 0.7185, 0.3967], ["O", "2i", 0.2835, 0.8635, 0.0442], ["N", "2i", 0.0555, 0.8594, 0.8475], ["N", "2i", 0.1559, 0.136, 0.8692], ["N", "2i", 0.2168, 0.5621, 0.5544], ["N", "2i", 0.4197, 0.2526, 0.1608], ["H", "2i", 0.0174, 0.0384, 0.7035], ["H", "2i", 0.1007, 0.6665, 0.9761], ["H", "2i", 0.1018, 0.8751, 0.5225], ["H", "2i", 0.2002, 0.4844, 0.8056], ["H", "2i", 0.2021, 0.6326, 0.1768], ["H", "2i", 0.2944, 0.4528, 0.5827], ["H", "2i", 0.3343, 0.8581, 0.1236], ["H", "2i", 0.3346, 0.2721, 0.4838], ["H", "2i", 0.3554, 0.4303, 0.019], ["H", "2i", 0.4053, 0.8392, 0.97], ["H", "2i", 0.4711, 0.0898, 0.3157], ["S", "2i", 0.4975, 0.2148, 0.7023]], "relaxed_in": "r²SCAN+rVV10", "starting_structure": "a measured one from the Crystallography Open Database"}, "ground_state": {"method": "r²SCAN+rVV10", "program": "dft", "energy_above_hull_meV_per_atom": 212}, "notes_on_the_results": {"notes": ["The lowest orders that were compared lie within 1 meV per magnetic atom of each other, so in this method the crystal would order only below about 10 K, if at all, unless other pairs of spins couple more strongly.", "The magnetic order is undecided, since the lowest states are too close to rank with confidence. One of them has opposed spins and no net moment, and the values are for another.", "This is the lowest state found from nine collinear starts. With the full k-points, and relaxed only where that promised a gain, the best other state, in which the share of Co–Co pairs that are opposed is all at 6.89 Å, all at 9.25 Å and none at 10.58 Å, lies within 0.1 meV per Co of it. The gap depends on the order: in r²SCAN+rVV10 and on the same k-points, another state, with opposed spins and no net moment, has a gap that is 0.06 eV wider.", "Other spin states of Co were relaxed from the one that is given, of a net 3 μB per Co, with any net moment held. They kept its symmetry, so another distortion could lower them. The state of 1 μB lies 61 meV per Co lower. So the state of 3 μB, to which every other result here belongs, isn't the lowest."]}}